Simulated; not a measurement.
{"property": "XPS core-level shifts at a defect", "host": "α-Al₂O₃", "formula": "Al2O3", "space_group": "R-3c", "defect": "an interstitial Pt", "symbol": "Pt_i(0)", "charge": 0, "series": ["Core-level shifts of Pt in α-Al₂O₃", "Core-level shifts of the host's atoms around an interstitial guest in α-Al₂O₃"], "method": "Every value is calculated by DFT, and not measured, in the plane-wave PAW program VASP 6.6.1. The cell has 190 sites, on a lattice from r²SCAN in our DFT code, with one mean-value k-point, a cutoff of 410 eV and the PAW files Al_GW, O and Pt. The start is the lowest state of this charge in an earlier search of many sites, shapes and spins, in r²SCAN and HSE06. Its relaxation is in the meta-GGA r²SCAN, as a closed shell. That state's bonds, charges and core levels are used to choose at most three atoms, within 5.5 Å of the defect. On that structure, r²SCAN, the screened hybrid HSE06 and the GGA PBEsol give each one's binding energy as the difference of two total energies (ΔSCF), without and with a whole core hole. Its electron leaves the cell, the valence electrons relax, and the atoms and the other core electrons are held. The hole has no spin, and there is no spin–orbit coupling. Such an energy holds a constant of the PAW file, so only its shift is given, from a reference in the same supercell. Our own code aligns each cell with the perfect one by its far atoms' core levels, and takes out the potential of a charged defect's images, as Kumagai and Oba's point charges (Phys. Rev. B 89, 195205) in the crystal's calculated static permittivity. Bader charges are from critic2, with the smooth valence density summed in the whole density's basins, so they can differ from all-electron ones. The warm-ups start from neutral atoms' density, which in a charged cell draws a harmless warning from VASP's mixer (BRMIX).", "definitions": "A positive shift is to a higher binding energy. It's that between two peaks of one sample, with one Fermi level, in the limit of few defects. A defect that moves the Fermi level also moves all the peaks together, which isn't counted. A charged defect's own potential is counted, with no screening by free carriers or by a nearby defect of the other sign. The initial-state part is from the Kohn–Sham core level in the ground state, and the screening part is the rest, which is negative where the electrons screen the hole better than at the reference. The final state is the one that an SCF with a closed shell reached, and there are no satellites, widths or intensities. Few atoms lie beside a dilute defect, so a shift doesn't show that its peak could be seen. A small v is a vacancy.", "lab_check": "This method missed its lab check, whose mark was a mean miss of 25%. On 36 shifts of a host's atom with one or two known bonds changed, r²SCAN's mean miss was 0.63 eV, or 56% of the measured shifts' mean size (59% in HSE06 and 52% in PBEsol). Of the 34 that were measured at 0.3 eV or more, it gave 33 the right sign and 1 almost no shift, but it gave the smaller shift of Si–H in silicon the wrong sign. All are lines of O, C, Si, Ge or As, so no metal's line was checked, and none was measured at a lone defect in a bulk crystal. They are of the same bond at a surface, at an interface or in a film, where its strain, screening and charge differ. Our shift was too large in 13 of the 14 where our defect was charged (mostly O–H), and too small in 15 of the 22 where it was neutral. On 6 shifts between two forms of a guest, mostly in heavily doped or implanted samples, r²SCAN's mean miss was 2.55 eV (89%), with every sign right. Most of that miss is from two shifts in SiO₂ between forms of opposite charge, which it made about 2.5 times too large.", "known_error": "In our tests in r²SCAN, a cell about twice as large moved 35 shifts at 16 charged defects by a mean 0.02 eV (1.5% of their mean size) and at most 0.08, and 12 shifts at 6 neutral ones by a mean 0.04 eV (6%) and at most 0.15, at a deep defect in silicon. A cutoff of 600 eV with harder PAW files for the light elements moved 20 shifts by a mean 0.01 eV (0.7%). Like atoms' core levels in the perfect cells differ by up to 0.04 eV, and mostly by under 0.01, so a shift of under 0.1 eV means little. Searching 47 defects again, with three times the random moves, found a state that was over 0.1 eV lower at 5 of their 154 stable charges (3%), all in oxides.", "notes": ["In our tests on a few gas molecules, the frozen core of this PAW file for Al put two Al 2p shifts a mean 0.15 eV (12%) off all-electron ΔSCF's in PySCF."], "lines": [{"line": "Pt 4f", "atom": "Pt1", "which": "the defect's own Pt", "neighbours_in_r²SCAN": "3 O at 1.91 to 2.37 Å and 4 Al at 2.20 to 2.43 Å", "Bader_charge_in_r²SCAN_e": -0.53, "against": "the line of Pt_Al(+1) in the same crystal", "shift_eV": {"r²SCAN": -4.62, "HSE06": -5.22, "PBEsol": -4.25}, "agreement_between_methods": "The three methods agree on the sign. They span 0.97 eV, or 21% of their mean size.", "parts_in_r²SCAN_eV": {"initial_state": -5.03, "screening": 0.41}, "alignment_and_images_included_in_r²SCAN_eV": -0.24, "reference_sites_in_r²SCAN": [{"neighbours": "6 O at 1.99 to 2.00 Å", "Bader_charge_e": 1.49}]}, {"line": "Al 2p", "atom": "Al4", "which": "the Al whose bonds the defect changes most, or one of several such, which is on or near a site of its own, 2.2 Å from the nearest part of the defect", "neighbours_in_r²SCAN": "3 O at 1.73 to 1.83 Å and 1 Pt at 2.20 Å", "Bader_charge_in_r²SCAN_e": 2.42, "against": "the line of Al in the perfect crystal", "shift_eV": {"r²SCAN": -0.61, "HSE06": -0.56, "PBEsol": -0.52}, "agreement_between_methods": "The three methods agree on the sign. They span 0.09 eV, or 16% of their mean size.", "parts_in_r²SCAN_eV": {"initial_state": -0.26, "screening": -0.35}, "alignment_and_images_included_in_r²SCAN_eV": 0.17, "reference_sites_in_r²SCAN": [{"neighbours": "6 O at 1.86 to 1.97 Å", "Bader_charge_e": 2.51}]}, {"line": "O 1s", "atom": "O2", "which": "the O whose bonds the defect changes most, or one of several such, which is on or near a site of its own, 1.9 Å from the nearest part of the defect", "neighbours_in_r²SCAN": "2 Al at 1.74 to 1.84 Å and 1 Pt at 1.91 Å", "Bader_charge_in_r²SCAN_e": -1.39, "against": "the line of O in the perfect crystal", "shift_eV": {"r²SCAN": -0.79, "HSE06": -0.74, "PBEsol": -0.68}, "agreement_between_methods": "The three methods agree on the sign. They span 0.11 eV, or 15% of their mean size.", "parts_in_r²SCAN_eV": {"initial_state": -0.29, "screening": -0.5}, "alignment_and_images_included_in_r²SCAN_eV": 0.17, "reference_sites_in_r²SCAN": [{"neighbours": "4 Al at 1.86 to 1.97 Å", "Bader_charge_e": -1.67}]}], "structure_in_r²SCAN": {"shape": "One Pt lies between the sites, with 3 O at 1.91 to 2.37 Å and 4 Al at 2.20 to 2.43 Å. Of the host's other atoms, these have drawn apart: O–Al from 1.97 to 2.78 Å and Al–O from 1.97 to 2.57 Å.", "largest_force_eV_per_Å": 0.03, "triplet_above_the_closed_shell_at_this_structure_and_k_point_eV": 4.22, "nearest_and_most_shifted_atoms": {"columns": "atom, x, y and z (Å from the defect's middle), Bader charge (e), and initial-state shift (eV; Al 2p, O 1s and Pt 4f) from its own site in the perfect crystal, or for one of the defect's own atoms from its reference", "rows": ["Pt1 0.000 0.000 0.000 -0.53 -5.03", "O2 0.772 0.412 1.700 -1.39 -0.29", "O3 -1.202 0.366 -1.523 -1.43 +0.35", "Al4 -0.397 2.106 0.494 +2.42 -0.26", "O5 1.671 -1.220 -1.165 -1.63 -0.14", "Al6 2.324 0.444 -0.349 +2.48 -0.03", "Al7 -0.145 -1.137 -2.114 +2.49 +0.04", "Al8 -0.176 -1.089 2.166 +2.50 -0.10", "O9 -1.934 -0.973 1.235 -1.65 -0.08", "O10 1.453 1.791 -1.246 -1.64 -0.83", "Al11 -2.612 0.333 -0.234 +2.51 +0.41", "O12 0.605 -2.515 1.148 -1.67 +0.06", "O13 -1.957 1.689 1.195 -1.68 +0.21", "O14 -1.059 -2.428 -1.097 -1.67 +0.11", "Al15 -0.081 1.717 -2.394 +2.51 +0.11", "O16 2.971 -0.897 1.106 -1.67 -0.03", "O17 -0.859 3.016 -1.022 -1.68 +0.55", "Al18 2.295 0.309 2.529 +2.51 -0.36", "O19 0.647 3.308 1.161 -1.67 +0.49", "Al20 2.303 3.156 -1.953 +2.50 -0.43", "Al21 -0.092 4.577 -0.233 +2.50 +0.33"]}, "references": {"Pt_Al(+1)": "One Pt lies on a 6-fold site of Al, with 6 O at 1.99 to 2.00 Å."}, "primitive_cell_Å": ["-4.7596 0.0000 0.0000", "2.3798 -4.1219 0.0000", "-2.3798 1.3740 4.3321"], "supercell_matrix": [[-2, -3, -1], [0, 2, -1], [3, 0, -1]], "nearest_image_Å": 12.7}, "run_times": ["r²SCAN relaxation in VASP, with core levels and a triplet's single point, 2 runs (190 to 191 atoms): 504 to 838 s each on 16 vCPUs (AMD EPYC).", "r²SCAN relaxation of the perfect cell in VASP, with core levels and Bader charges (190 atoms): 284 s on 16 vCPUs (AMD EPYC).", "r²SCAN single point in VASP, and its Bader charges in critic2, 3 runs (190 to 191 atoms): 191 to 271 s each on 16 vCPUs (AMD EPYC).", "r²SCAN single points without a core hole and with each, in VASP, from a semilocal warm-up, 4 runs (190 to 191 atoms): 305 to 724 s each on 16 vCPUs (AMD EPYC, Intel Xeon).", "HSE06 single point without a core hole, in VASP, from a semilocal warm-up, 3 runs (190 to 191 atoms): 979 to 1,492 s each on 16 vCPUs (AMD EPYC).", "HSE06 single point with a core hole, in VASP, from a semilocal warm-up, 6 runs (190 to 191 atoms): 1,015 to 1,133 s each on 16 vCPUs (AMD EPYC, Intel Xeon).", "PBEsol single points without a core hole and with each, in VASP, from a semilocal warm-up, 4 runs (190 to 191 atoms): 177 to 301 s each on 16 vCPUs (AMD EPYC).", "PBEsol single point without a core hole, in VASP, from a semilocal warm-up (190 atoms): 63 s on 16 vCPUs (Intel Xeon)."]}